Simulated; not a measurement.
{"subject": "A step of wet etching: the Si–Si bond of SiF₃–SiH₃, attacked in water by ClO⁻, as an oxidant, with 3 further water molecules", "context": "The cluster is a free molecule that stands for one site of silicon, with no lattice to hold it. The etchant is met in alkaline hypochlorite. Clusters and etchants are crossed systematically, so this needn't be a workable etch, and one step's rate isn't a film's etch rate.", "cluster_smiles": "F[Si:1](F)(F)[SiH3:2]", "etchant_smiles": "[O-:3][Cl:4]", "numbered_atoms": "1 is the centre, 2 leaves it, and 3 or an atom like it attacks, and parts from 4. Protons on N, O, S and halogens are free to move, so the names are of the starting forms.", "total_charge": -1, "method": {"search": "A learned potential (OrbMol-v2), with a correction for the solvent that we fitted to DFT, searched at random for the complexes, intermediates and saddles, with protons passing directly or by way of the other molecules. It kept only paths on which the named etchant breaks the named bond, though a water may bind the centre too, and which leave the cluster's other bonds whole. So an attack by another of the molecules, on another bond or on a capping group may be faster. Most of that search ran on a quicker network that we taught to copy the potential, which then refined the lowest. A further search sought only a 1,2-shift, in which the oxidant's O binds one end of the bond, and the other end moves on to it as the oxidant splits. All structures are closed shells, so no path by way of radicals, or of the solid's own electrons and holes, was searched.", "structures_and_vibrations": "B3LYP-D4 in PySCF, in a C-PCM continuum of water with SMD's radii (but at least 2 Å for metals), then converged the lowest candidates, followed each saddle downhill to both its ends by relaxations in short steps, and gave the vibrations, by differences of its forces. Its basis is def2-SVP on H to F, and def2-TZVP on heavier atoms without the main groups' f functions, with diffuse functions on N, chalcogens and halogens. Every structure, vibration and energy here is from DFT or beyond. ", "energies": "Final energies are single points by PySCF, in the def2-TZVPD basis with density fitting, in SMD's continuum of water at 25 °C, with SMD18's radii for Br and I and at least 2 Å for each metal. Elements past Kr have def2's scalar-relativistic core potentials, and there is no other relativity, no spin–orbit coupling and no counterpoise correction. The second continuum is C-PCM, with 1.2 times the van der Waals radii (1.32 Å for H, and at least 2.4 Å for metals) and no surface tensions. The values in a vacuum are on the same structures. There most ions with two or more negative charges don't bind their last electrons, which only the basis holds in. CCSD(T) is a composite estimate of its basis limit in a vacuum, with ωB97M-V's solvation energy added: Hartree–Fock in quadruple zeta, MP2's correlation extrapolated from triple and quadruple zeta (both by PySCF), and Psi4's DLPNO-CCSD(T) less its local MP2 in triple zeta, with its normal cut-offs, but for a tight one on pairs and looser ones on triples. The bases are jun-cc-pV(n+d)Z for H, B to F and Al to Cl, cc-pwCVnZ for the d block, and aug-cc-pwCVnZ less its highest diffuse shell for the heavier p block, with core potentials from Cu on. The d block's outer cores and the heavier p block's d shells are correlated, and other cores are frozen. On 14 small reactions of ours, the local approximation was 0.014 eV (0.6% of their mean size) from canonical CCSD(T) on average, and at most 0.04 eV (3%), and bound every complex a little too weakly.", "charges_and_bond_orders": "Charges, Wiberg's bond orders (both in intrinsic atomic orbitals) and frontier levels are ωB97M-V's in SMD. Atoms are numbered by their lines in that point's own structure, and angles are in degrees.", "free_energies": "A free energy adds to each method's energy the zero-point and thermal terms of a rigid rotor and harmonic oscillator, with Grimme's free-rotor entropy for soft modes, at 1 mol/L. Each state is the lowest arrangement that was found for it, with no symmetry number or entropy of conformers, so values are for one bond. Changes of conformer and of hydrogen bonds, the moves of protons away from an intermediate's centre or within the reactants' and products' complexes, and a metal's uptake of water are all taken to be fast.", "barriers_and_rates": "The barrier is the largest rise in free energy along the path, from the separate reactants, their complex, or any intermediate that is reached before that rise's top. B3LYP-D4, with estimated thermal terms, judges which minima off the path are so reached. But where such a minimum seemed deep enough to raise the barrier, and its way in lay within about 30 kJ/mol of that top, ωB97M-V at 25 °C settles it for all methods. Every method's barrier is along the path that is lowest by ωB97M-V, which needn't be its own lowest. Rates are Eyring's, with no tunnelling or recrossing. The continuum is that of pure water at 25 °C at every temperature, which is a rough stand-in for a hot or concentrated bath, and its own entropy is counted in the energy. Bringing molecules together costs a gas's entropy here, so a barrier from the separate reactants probably grows too fast with temperature, by roughly 15 kJ/mol in 100 K, and these rates give no reliable activation energy."}, "known_errors": "These calculations missed their check against measurements, in every method. On 31 measured rates of molecules in water, ωB97M-V's barriers are 13 kJ/mol (17%) off on average, which is over a hundredfold in rate. It orders 49 of 53 clearly different pairs of molecules' rates rightly, but its differences are about as far off as the measured ones are large. Against 19 etch rates of Si, Ge and their compounds, each taken as one site's barrier, it's 27 kJ/mol (30%) off, and orders only 16 of 21 clear pairs rightly, so it doesn't predict selectivities. Its 22 activation energies are 30 kJ/mol (51%) too low on average. No molecule tested an oxidation, fluoride's attack on Si, or any bond of Si or Ge but Si–O, and nothing tested HfO₂, ZrO₂, a low-k film or any III–V compound but AlN. For Si–Si and Si–H bonds, ωB97M-V's barriers are 4 kJ/mol (5%) off on average against five etch rates of silicon, in baths with no oxidant. The products' complex is the lowest oxidised form that was found, which may lie further steps beyond the last saddle. The search sought only the transfer of the oxidant's O, and not of its Cl, which may be much faster. In our own tests, three new searches in place of the one, with an earlier and less thorough way of following them up, moved 102 barriers by 4 kJ/mol (6%) on average, 13 of them by over 10, and by at most 26. Converging and vibrating the structures again in a triple-zeta basis on every atom moved 21 smaller cases' barriers by 1.2 kJ/mol (1.4%) on average, and by at most 4. The forces leave out the grid's response. Adding it, on a finer grid, moved 34 structures' free energies by 0.3 kJ/mol on average (0.4% of a typical barrier), and by at most 3.", "separate_reactants": {"about": "The zero of every level is the cluster alone at 1 mol/L, and the etchant together with its waters at 1 mol/L, each in the continuum.", "cluster": {"centre": "Si2", "centre's_charge": 1.7, "centre's_neighbours": [{"atoms": "Si2–Si5", "group": "SiH₃, which leaves", "length_ang": 2.333, "bond_order": 0.93, "charge": 0.36}, {"atoms": "Si2–F1", "group": "F", "length_ang": 1.603, "bond_order": 0.65, "charge": -0.58, "hydrogen_bonds_accepted": 0, "angle_from_the_leaving_atom": 114}, {"atoms": "Si2–F3", "group": "F", "length_ang": 1.603, "bond_order": 0.65, "charge": -0.58, "hydrogen_bonds_accepted": 0, "angle_from_the_leaving_atom": 114}, {"atoms": "Si2–F4", "group": "F", "length_ang": 1.603, "bond_order": 0.65, "charge": -0.58, "hydrogen_bonds_accepted": 0, "angle_from_the_leaving_atom": 114}], "highest_filled_eV": -11.341, "lowest_empty_eV": 0.839}, "etchant_with_its_waters": {"molecules": "OCl⁻ + 3 H₂O", "highest_filled_eV": -9.177, "imaginary_modes_counted_as_real_per_cm": ["35i"]}}, "mechanism": "oxidation in several steps", "lowest_path_found": [{"point": "the reactants' complex", "molecules": "Si₂H₃F₃ + OCl⁻ + 3 H₂O", "free_energy_at_25_C_kJ_per_mol": {"ωB97M-V": 34.8, "PBE0-D3(BJ)": 42.1, "r²SCAN-D4": 33.6, "LC-ωPBE-D3(BJ)": 42.1, "CCSD(T)": 44.6, "ωB97M-V in C-PCM": 29.2}, "energy_without_thermal_terms_by_ωB97M-V_kJ_per_mol": -32.9, "centre": "Si2", "centre's_charge": 1.64, "centre's_neighbours": [{"atoms": "Si2–Si5", "group": "SiH₃, which leaves", "length_ang": 2.318, "bond_order": 0.93, "charge": 0.36}, {"atoms": "Si2–F1", "group": "F", "length_ang": 1.619, "bond_order": 0.62, "charge": -0.59, "hydrogen_bonds_accepted": 0, "angle_from_the_leaving_atom": 116}, {"atoms": "Si2–F3", "group": "F", "length_ang": 1.632, "bond_order": 0.59, "charge": -0.6, "hydrogen_bonds_accepted": 0, "angle_from_the_leaving_atom": 107}, {"atoms": "Si2–F4", "group": "F", "length_ang": 1.61, "bond_order": 0.63, "charge": -0.58, "hydrogen_bonds_accepted": 0, "angle_from_the_leaving_atom": 124}]}, {"point": "held point 1", "what": "No lower saddle was found for this part, in which Si2–O8 forms and H15 moves from O8 to O6. In its place this is the structure relaxed with Si2–O8 held apart, from which DFT falls to the bonded side when it's let go.", "force_left_on_that_bond_eV_per_ang": 0.07, "free_energy_at_25_C_kJ_per_mol": {"ωB97M-V": 37.9, "PBE0-D3(BJ)": 44.2, "r²SCAN-D4": 36.5, "LC-ωPBE-D3(BJ)": 44.2, "CCSD(T)": 47.1, "ωB97M-V in C-PCM": 34.3}, "energy_without_thermal_terms_by_ωB97M-V_kJ_per_mol": -30.1, "centre": "Si2", "centre's_charge": 1.65, "centre's_neighbours": [{"atoms": "Si2–Si5", "group": "SiH₃, which leaves", "length_ang": 2.324, "bond_order": 0.93, "charge": 0.36}, {"atoms": "Si2–F1", "group": "F", "length_ang": 1.631, "bond_order": 0.6, "charge": -0.6, "hydrogen_bonds_accepted": 0, "angle_from_the_leaving_atom": 107}, {"atoms": "Si2–F3", "group": "F", "length_ang": 1.609, "bond_order": 0.63, "charge": -0.58, "hydrogen_bonds_accepted": 0, "angle_from_the_leaving_atom": 122}, {"atoms": "Si2–F4", "group": "F", "length_ang": 1.614, "bond_order": 0.63, "charge": -0.58, "hydrogen_bonds_accepted": 0, "angle_from_the_leaving_atom": 117}, {"atoms": "Si2–O8", "group": "OH₂", "length_ang": 3.368, "bond_order": 0, "charge": -0.85, "hydrogen_bonds_accepted": 0, "angle_from_the_leaving_atom": 67}], "other_imaginary_modes_counted_as_real_per_cm": ["24i"]}, {"point": "intermediate 1", "what": "an adduct", "molecules": "Si₂H₄OF₃⁻ + HOCl + 2 H₂O", "free_energy_at_25_C_kJ_per_mol": {"ωB97M-V": -25.8, "PBE0-D3(BJ)": -19.7, "r²SCAN-D4": -24.5, "LC-ωPBE-D3(BJ)": -24.4, "CCSD(T)": -15.3, "ωB97M-V in C-PCM": -30.1}, "energy_without_thermal_terms_by_ωB97M-V_kJ_per_mol": -96.7, "centre": "Si2", "centre's_charge": 1.65, "centre's_neighbours": [{"atoms": "Si2–Si5", "group": "SiH₃, which leaves", "length_ang": 2.347, "bond_order": 0.88, "charge": 0.25}, {"atoms": "Si2–F1", "group": "F", "length_ang": 1.711, "bond_order": 0.49, "charge": -0.66, "hydrogen_bonds_accepted": 0, "angle_from_the_leaving_atom": 93}, {"atoms": "Si2–F3", "group": "F", "length_ang": 1.65, "bond_order": 0.58, "charge": -0.61, "hydrogen_bonds_accepted": 0, "angle_from_the_leaving_atom": 121}, {"atoms": "Si2–F4", "group": "F", "length_ang": 1.768, "bond_order": 0.43, "charge": -0.63, "hydrogen_bonds_accepted": 1, "angle_from_the_leaving_atom": 87}, {"atoms": "Si2–O9", "group": "OH", "length_ang": 1.676, "bond_order": 0.69, "charge": -0.88, "hydrogen_bonds_accepted": 1, "angle_from_the_leaving_atom": 124}]}, {"point": "saddle 1", "what": "Between the two ends of its descents, Si2–O6 forms, Si5–O6 forms, Si2–Si5 breaks, O6–Cl7 breaks, H14 moves from O6 to O8 and H18 moves from O8 to O10.", "unstable_mode_per_cm": "492i", "that_mode_mostly_changes": ["O6–H14", "O8–H14"], "free_energy_at_25_C_kJ_per_mol": {"ωB97M-V": 34.4, "PBE0-D3(BJ)": 37.6, "r²SCAN-D4": 21.0, "LC-ωPBE-D3(BJ)": 40.1, "CCSD(T)": 53.5, "ωB97M-V in C-PCM": 31.2}, "energy_without_thermal_terms_by_ωB97M-V_kJ_per_mol": -31.1, "centre": "Si2", "centre's_charge": 1.65, "centre's_neighbours": [{"atoms": "Si2–Si5", "group": "SiH₃, which leaves", "length_ang": 2.402, "bond_order": 0.78, "charge": 0.22}, {"atoms": "Si2–F1", "group": "F", "length_ang": 1.715, "bond_order": 0.49, "charge": -0.65, "hydrogen_bonds_accepted": 0, "angle_from_the_leaving_atom": 90}, {"atoms": "Si2–F3", "group": "F", "length_ang": 1.697, "bond_order": 0.51, "charge": -0.65, "hydrogen_bonds_accepted": 0, "angle_from_the_leaving_atom": 97}, {"atoms": "Si2–F4", "group": "F", "length_ang": 1.691, "bond_order": 0.53, "charge": -0.64, "hydrogen_bonds_accepted": 0, "angle_from_the_leaving_atom": 169}, {"atoms": "Si2–O6", "group": "O(Cl)", "length_ang": 2.052, "bond_order": 0.31, "charge": -0.64, "hydrogen_bonds_accepted": 1, "angle_from_the_leaving_atom": 80}, {"atoms": "Si2–O10", "group": "OH", "length_ang": 1.787, "bond_order": 0.54, "charge": -0.9, "hydrogen_bonds_accepted": 1, "angle_from_the_leaving_atom": 90}], "other_changing_bonds": [{"atoms": "Si5–O6", "length_ang": 2.883, "bond_order": 0.04}, {"atoms": "O6–Cl7", "length_ang": 1.73, "bond_order": 0.94}, {"atoms": "O6–H14", "length_ang": 1.255, "bond_order": 0.38}, {"atoms": "O8–H14", "length_ang": 1.168, "bond_order": 0.46}, {"atoms": "O10–H18", "length_ang": 1.631, "bond_order": 0.15}]}, {"point": "the products' complex", "molecules": "Si₂H₅O₂F₃ + Cl⁻ + 2 H₂O", "free_energy_at_25_C_kJ_per_mol": {"ωB97M-V": -505.2, "PBE0-D3(BJ)": -482.2, "r²SCAN-D4": -502.2, "LC-ωPBE-D3(BJ)": -494.2, "CCSD(T)": -502.5, "ωB97M-V in C-PCM": -520.9}, "energy_without_thermal_terms_by_ωB97M-V_kJ_per_mol": -588.2, "centre": "Si2", "centre's_charge": 2.03, "centre's_neighbours": [{"atoms": "Si2–Si5", "group": "SiH₃(O), which leaves", "length_ang": 3.075, "bond_order": 0, "charge": 1.04}, {"atoms": "Si2–F1", "group": "F", "length_ang": 1.628, "bond_order": 0.6, "charge": -0.6, "hydrogen_bonds_accepted": 0}, {"atoms": "Si2–F3", "group": "F", "length_ang": 1.628, "bond_order": 0.6, "charge": -0.6, "hydrogen_bonds_accepted": 0}, {"atoms": "Si2–F4", "group": "F", "length_ang": 1.678, "bond_order": 0.55, "charge": -0.62, "hydrogen_bonds_accepted": 0}, {"atoms": "Si2–O6", "group": "OH₂", "length_ang": 1.839, "bond_order": 0.45, "charge": -0.73, "hydrogen_bonds_accepted": 0}, {"atoms": "Si2–O9", "group": "O(Si)", "length_ang": 1.637, "bond_order": 0.7, "charge": -1.03, "hydrogen_bonds_accepted": 0}], "imaginary_modes_counted_as_real_per_cm": ["16i"]}], "barrier": {"at_25_C_kJ_per_mol": {"ωB97M-V": 60.2, "PBE0-D3(BJ)": 57.3, "r²SCAN-D4": 45.5, "LC-ωPBE-D3(BJ)": 64.6, "CCSD(T)": 68.7, "ωB97M-V in C-PCM": 61.3}, "range_over_the_methods_kJ_per_mol": 23.2, "that_range_as_percent_of_ωB97M-V's_barrier": 39, "by_ωB97M-V_it_runs": "from intermediate 1 to saddle 1", "its_parts_by_ωB97M-V_kJ_per_mol": {"energy_in_a_vacuum": 124.8, "the_continuum": -59.2, "zero_point_energy": -11.4, "thermal_enthalpy": -3.1, "minus_T_times_entropy": 9.2}, "the_same_rise_by_the_structures'_B3LYP-D4_kJ_per_mol": 58.1}, "rates": [{"celsius": 25, "barrier_by_ωB97M-V_kJ_per_mol": 60.2, "log10_of_the_rate_per_second_with_1_mol_per_L_of_etchant": {"ωB97M-V": 2.2, "PBE0-D3(BJ)": 2.8, "r²SCAN-D4": 4.8, "LC-ωPBE-D3(BJ)": 1.5, "CCSD(T)": 0.8, "ωB97M-V in C-PCM": 2.1}}, {"celsius": 80, "barrier_by_ωB97M-V_kJ_per_mol": 61.5, "log10_of_the_rate_per_second_with_1_mol_per_L_of_etchant": {"ωB97M-V": 3.8, "PBE0-D3(BJ)": 4.2, "r²SCAN-D4": 5.8, "LC-ωPBE-D3(BJ)": 3.1, "CCSD(T)": 2.5, "ωB97M-V in C-PCM": 3.6}}], "another_path": {"mechanism": "oxidation in several steps", "points": ["the reactants' complex", "held point 1", "intermediate 1", {"point": "saddle 2", "what": "Between the two ends of its descents, Si2–O6 forms, H15 moves from O10 to O8, H18 moves from O6 to O10 and H19 moves from O8 to O9.", "unstable_mode_per_cm": "431i", "that_mode_mostly_changes": ["O8–H15", "O10–H15"], "free_energy_at_25_C_kJ_per_mol": {"ωB97M-V": 35.3, "PBE0-D3(BJ)": 39.8, "r²SCAN-D4": 19.4, "LC-ωPBE-D3(BJ)": 40.7, "CCSD(T)": 58.4, "ωB97M-V in C-PCM": 33.6}, "energy_without_thermal_terms_by_ωB97M-V_kJ_per_mol": -39.0, "centre": "Si2", "centre's_charge": 1.64, "centre's_neighbours": [{"atoms": "Si2–Si5", "group": "SiH₃, which leaves", "length_ang": 2.4, "bond_order": 0.79, "charge": 0.21}, {"atoms": "Si2–F1", "group": "F", "length_ang": 1.724, "bond_order": 0.46, "charge": -0.66, "hydrogen_bonds_accepted": 0, "angle_from_the_leaving_atom": 90}, {"atoms": "Si2–F3", "group": "F", "length_ang": 1.718, "bond_order": 0.48, "charge": -0.66, "hydrogen_bonds_accepted": 0, "angle_from_the_leaving_atom": 92}, {"atoms": "Si2–F4", "group": "F", "length_ang": 1.712, "bond_order": 0.49, "charge": -0.66, "hydrogen_bonds_accepted": 0, "angle_from_the_leaving_atom": 95}, {"atoms": "Si2–O6", "group": "O(Cl)", "length_ang": 1.961, "bond_order": 0.38, "charge": -0.69, "hydrogen_bonds_accepted": 1, "angle_from_the_leaving_atom": 81}, {"atoms": "Si2–O9", "group": "OH", "length_ang": 1.763, "bond_order": 0.56, "charge": -0.86, "hydrogen_bonds_accepted": 1, "angle_from_the_leaving_atom": 172}], "other_changing_bonds": [{"atoms": "O6–H18", "length_ang": 1.524, "bond_order": 0.2}, {"atoms": "O8–H15", "length_ang": 1.282, "bond_order": 0.36}, {"atoms": "O8–H19", "length_ang": 1.033, "bond_order": 0.65}, {"atoms": "O9–H19", "length_ang": 1.526, "bond_order": 0.19}, {"atoms": "O10–H15", "length_ang": 1.149, "bond_order": 0.48}, {"atoms": "O10–H18", "length_ang": 1.038, "bond_order": 0.64}]}, {"point": "intermediate 2", "what": "an adduct", "molecules": "Si₂H₅O₂ClF₃⁻ + 2 H₂O", "free_energy_at_25_C_kJ_per_mol": {"ωB97M-V": 3.3, "PBE0-D3(BJ)": 9.8, "r²SCAN-D4": -9.2, "LC-ωPBE-D3(BJ)": 16.3, "CCSD(T)": 17.4, "ωB97M-V in C-PCM": 0.0}, "energy_without_thermal_terms_by_ωB97M-V_kJ_per_mol": -72.0, "centre": "Si2", "centre's_charge": 1.65, "centre's_neighbours": [{"atoms": "Si2–Si5", "group": "SiH₃, which leaves", "length_ang": 2.406, "bond_order": 0.76, "charge": 0.24}, {"atoms": "Si2–F1", "group": "F", "length_ang": 1.7, "bond_order": 0.51, "charge": -0.6, "hydrogen_bonds_accepted": 1, "angle_from_the_leaving_atom": 178}, {"atoms": "Si2–F3", "group": "F", "length_ang": 1.719, "bond_order": 0.48, "charge": -0.66, "hydrogen_bonds_accepted": 0, "angle_from_the_leaving_atom": 91}, {"atoms": "Si2–F4", "group": "F", "length_ang": 1.71, "bond_order": 0.49, "charge": -0.65, "hydrogen_bonds_accepted": 0, "angle_from_the_leaving_atom": 92}, {"atoms": "Si2–O6", "group": "O(Cl)", "length_ang": 1.763, "bond_order": 0.57, "charge": -0.72, "hydrogen_bonds_accepted": 0, "angle_from_the_leaving_atom": 81}, {"atoms": "Si2–O9", "group": "OH₂", "length_ang": 1.949, "bond_order": 0.36, "charge": -0.7, "hydrogen_bonds_accepted": 0, "angle_from_the_leaving_atom": 93}]}, {"point": "saddle 3", "what": "Between the two ends of its descents, Si5–O6 forms, Si2–Si5 breaks, O6–Cl7 breaks and H16 moves from O9 to O8.", "unstable_mode_per_cm": "215i", "that_mode_mostly_changes": ["O6–Cl7", "Si5–O6"], "free_energy_at_25_C_kJ_per_mol": {"ωB97M-V": 16.5, "PBE0-D3(BJ)": 15.4, "r²SCAN-D4": -12.4, "LC-ωPBE-D3(BJ)": 36.9, "CCSD(T)": 28.1, "ωB97M-V in C-PCM": 13.1}, "energy_without_thermal_terms_by_ωB97M-V_kJ_per_mol": -59.7, "centre": "Si2", "centre's_charge": 1.69, "centre's_neighbours": [{"atoms": "Si2–Si5", "group": "SiH₃, which leaves", "length_ang": 2.434, "bond_order": 0.68, "charge": 0.27}, {"atoms": "Si2–F1", "group": "F", "length_ang": 1.69, "bond_order": 0.52, "charge": -0.6, "hydrogen_bonds_accepted": 1, "angle_from_the_leaving_atom": 174}, {"atoms": "Si2–F3", "group": "F", "length_ang": 1.709, "bond_order": 0.49, "charge": -0.65, "hydrogen_bonds_accepted": 0, "angle_from_the_leaving_atom": 91}, {"atoms": "Si2–F4", "group": "F", "length_ang": 1.717, "bond_order": 0.48, "charge": -0.66, "hydrogen_bonds_accepted": 0, "angle_from_the_leaving_atom": 91}, {"atoms": "Si2–O6", "group": "O(Cl)", "length_ang": 1.74, "bond_order": 0.6, "charge": -0.7, "hydrogen_bonds_accepted": 0, "angle_from_the_leaving_atom": 75}, {"atoms": "Si2–O9", "group": "OH₂", "length_ang": 1.919, "bond_order": 0.38, "charge": -0.7, "hydrogen_bonds_accepted": 0, "angle_from_the_leaving_atom": 95}], "other_changing_bonds": [{"atoms": "Si5–O6", "length_ang": 2.591, "bond_order": 0.13}, {"atoms": "O6–Cl7", "length_ang": 1.848, "bond_order": 0.83}, {"atoms": "O9–H16", "length_ang": 1.021, "bond_order": 0.66}]}, "the products' complex"], "barrier_at_25_C_kJ_per_mol": {"ωB97M-V": 61.1, "PBE0-D3(BJ)": 59.5, "r²SCAN-D4": 43.9, "LC-ωPBE-D3(BJ)": 65.1, "CCSD(T)": 73.7, "ωB97M-V in C-PCM": 63.7}}, "a_third_path": {"mechanism": "oxidation in several steps", "points": ["the reactants' complex", {"point": "held point 2", "what": "No lower saddle was found for this part, in which Si5–O6 forms. In its place this is the structure relaxed with Si2–O6 held apart, from which DFT falls to this part's other end when it's let go. But that descent doesn't close the held bond, and stops with those atoms still 3.08 Å apart.", "force_left_on_that_bond_eV_per_ang": 0.14, "free_energy_at_25_C_kJ_per_mol": {"ωB97M-V": 38.4, "PBE0-D3(BJ)": 45.3, "r²SCAN-D4": 37.2, "LC-ωPBE-D3(BJ)": 45.7, "CCSD(T)": 47.9, "ωB97M-V in C-PCM": 33.3}, "energy_without_thermal_terms_by_ωB97M-V_kJ_per_mol": -28.2, "centre": "Si2", "centre's_charge": 1.64, "centre's_neighbours": [{"atoms": "Si2–Si5", "group": "SiH₃, which leaves", "length_ang": 2.33, "bond_order": 0.93, "charge": 0.37}, {"atoms": "Si2–F1", "group": "F", "length_ang": 1.614, "bond_order": 0.63, "charge": -0.58, "hydrogen_bonds_accepted": 0, "angle_from_the_leaving_atom": 116}, {"atoms": "Si2–F3", "group": "F", "length_ang": 1.608, "bond_order": 0.63, "charge": -0.58, "hydrogen_bonds_accepted": 0, "angle_from_the_leaving_atom": 126}, {"atoms": "Si2–F4", "group": "F", "length_ang": 1.634, "bond_order": 0.6, "charge": -0.6, "hydrogen_bonds_accepted": 0, "angle_from_the_leaving_atom": 104}, {"atoms": "Si2–O6", "group": "O(Cl)", "length_ang": 3.365, "bond_order": 0, "charge": -0.75, "hydrogen_bonds_accepted": 2, "angle_from_the_leaving_atom": 51}]}, {"point": "intermediate 3", "what": "an intermediate with the bond whole", "molecules": "Si₂H₃OClF₃⁻ + 3 H₂O", "free_energy_at_25_C_kJ_per_mol": {"ωB97M-V": 13.3, "PBE0-D3(BJ)": 17.2, "r²SCAN-D4": 18.0, "LC-ωPBE-D3(BJ)": 24.6, "CCSD(T)": 23.3, "ωB97M-V in C-PCM": 10.4}, "energy_without_thermal_terms_by_ωB97M-V_kJ_per_mol": -52.5, "centre": "Si2", "centre's_charge": 1.46, "centre's_neighbours": [{"atoms": "Si2–Si5", "group": "SiH₃(O), which leaves", "length_ang": 2.483, "bond_order": 0.76, "charge": 0.59}, {"atoms": "Si2–F1", "group": "F", "length_ang": 1.651, "bond_order": 0.59, "charge": -0.59, "hydrogen_bonds_accepted": 1, "angle_from_the_leaving_atom": 116}, {"atoms": "Si2–F3", "group": "F", "length_ang": 1.64, "bond_order": 0.61, "charge": -0.6, "hydrogen_bonds_accepted": 0, "angle_from_the_leaving_atom": 117}, {"atoms": "Si2–F4", "group": "F", "length_ang": 1.639, "bond_order": 0.61, "charge": -0.6, "hydrogen_bonds_accepted": 0, "angle_from_the_leaving_atom": 119}]}, {"point": "saddle 4", "what": "Between the two ends of its descents, Si2–O6 forms, Si2–Si5 breaks and O6–Cl7 breaks.", "unstable_mode_per_cm": "234i", "that_mode_mostly_changes": ["O6–Cl7", "Si2–O6", "Si5–O6"], "free_energy_at_25_C_kJ_per_mol": {"ωB97M-V": 36.9, "PBE0-D3(BJ)": 34.4, "r²SCAN-D4": 15.5, "LC-ωPBE-D3(BJ)": 58.7, "CCSD(T)": 43.0, "ωB97M-V in C-PCM": 32.5}, "energy_without_thermal_terms_by_ωB97M-V_kJ_per_mol": -25.3, "centre": "Si2", "centre's_charge": 1.57, "centre's_neighbours": [{"atoms": "Si2–Si5", "group": "SiH₃(O), which leaves", "length_ang": 2.436, "bond_order": 0.71, "charge": 0.57}, {"atoms": "Si2–F1", "group": "F", "length_ang": 1.618, "bond_order": 0.62, "charge": -0.59, "hydrogen_bonds_accepted": 0, "angle_from_the_leaving_atom": 120}, {"atoms": "Si2–F3", "group": "F", "length_ang": 1.625, "bond_order": 0.61, "charge": -0.59, "hydrogen_bonds_accepted": 0, "angle_from_the_leaving_atom": 112}, {"atoms": "Si2–F4", "group": "F", "length_ang": 1.622, "bond_order": 0.62, "charge": -0.59, "hydrogen_bonds_accepted": 0, "angle_from_the_leaving_atom": 117}, {"atoms": "Si2–O6", "group": "O(Cl)(Si)", "length_ang": 2.42, "bond_order": 0.19, "charge": -0.72, "hydrogen_bonds_accepted": 1, "angle_from_the_leaving_atom": 45}], "other_changing_bonds": [{"atoms": "Si5–O6", "length_ang": 1.839, "bond_order": 0.41}, {"atoms": "O6–Cl7", "length_ang": 1.819, "bond_order": 0.84}], "other_imaginary_modes_counted_as_real_per_cm": ["10i"]}, "the products' complex"], "barrier_at_25_C_kJ_per_mol": {"ωB97M-V": 64.2, "PBE0-D3(BJ)": 65.0, "r²SCAN-D4": 61.7, "LC-ωPBE-D3(BJ)": 83.2, "CCSD(T)": 63.2, "ωB97M-V in C-PCM": 63.4}}, "rival_saddles": [{"between_the_same_states_as": "saddle 1", "point": "saddle 6", "what": "Between the two ends of its descents, Si2–O6 forms, Si5–O6 forms, Si2–Si5 breaks, O6–Cl7 breaks and H19 moves from O6 to O10.", "unstable_mode_per_cm": "332i", "that_mode_mostly_changes": ["O6–Cl7", "Si2–O6", "Si5–O6"], "free_energy_at_25_C_kJ_per_mol": {"ωB97M-V": 41.8, "PBE0-D3(BJ)": 40.5, "r²SCAN-D4": 10.2, "LC-ωPBE-D3(BJ)": 60.8, "CCSD(T)": 55.2, "ωB97M-V in C-PCM": 41.4}, "energy_without_thermal_terms_by_ωB97M-V_kJ_per_mol": -33.4, "centre": "Si2", "centre's_charge": 1.68, "centre's_neighbours": [{"atoms": "Si2–Si5", "group": "SiH₃, which leaves", "length_ang": 2.457, "bond_order": 0.7, "charge": 0.25}, {"atoms": "Si2–F1", "group": "F", "length_ang": 1.708, "bond_order": 0.49, "charge": -0.65, "hydrogen_bonds_accepted": 0, "angle_from_the_leaving_atom": 90}, {"atoms": "Si2–F3", "group": "F", "length_ang": 1.68, "bond_order": 0.52, "charge": -0.64, "hydrogen_bonds_accepted": 0, "angle_from_the_leaving_atom": 94}, {"atoms": "Si2–F4", "group": "F", "length_ang": 1.734, "bond_order": 0.45, "charge": -0.62, "hydrogen_bonds_accepted": 1, "angle_from_the_leaving_atom": 88}, {"atoms": "Si2–O6", "group": "OH(Cl)", "length_ang": 2.053, "bond_order": 0.29, "charge": -0.53, "hydrogen_bonds_accepted": 0, "angle_from_the_leaving_atom": 73}, {"atoms": "Si2–O9", "group": "OH", "length_ang": 1.696, "bond_order": 0.67, "charge": -0.94, "hydrogen_bonds_accepted": 0, "angle_from_the_leaving_atom": 165}], "other_changing_bonds": [{"atoms": "Si5–O6", "length_ang": 2.695, "bond_order": 0.1}, {"atoms": "O6–Cl7", "length_ang": 1.841, "bond_order": 0.84}, {"atoms": "O6–H19", "length_ang": 1.041, "bond_order": 0.63}, {"atoms": "O10–H19", "length_ang": 1.526, "bond_order": 0.2}]}], "ways_into_side_wells": [{"from": "intermediate 1", "to": "an adduct", "point": "saddle 5", "what": "Between the two ends of its descents, H15 moves from O6 to O8.", "unstable_mode_per_cm": "142i", "that_mode_mostly_changes": ["O6–H15"], "free_energy_at_25_C_kJ_per_mol": {"ωB97M-V": 50.5, "PBE0-D3(BJ)": 50.1, "r²SCAN-D4": 43.6, "LC-ωPBE-D3(BJ)": 52.6, "CCSD(T)": 58.9, "ωB97M-V in C-PCM": 50.0}, "energy_without_thermal_terms_by_ωB97M-V_kJ_per_mol": -22.7, "centre": "Si2", "centre's_charge": 1.66, "centre's_neighbours": [{"atoms": "Si2–Si5", "group": "SiH₃, which leaves", "length_ang": 2.342, "bond_order": 0.91, "charge": 0.3}, {"atoms": "Si2–F1", "group": "F", "length_ang": 1.683, "bond_order": 0.53, "charge": -0.63, "hydrogen_bonds_accepted": 0, "angle_from_the_leaving_atom": 93}, {"atoms": "Si2–F3", "group": "F", "length_ang": 1.634, "bond_order": 0.6, "charge": -0.6, "hydrogen_bonds_accepted": 0, "angle_from_the_leaving_atom": 121}, {"atoms": "Si2–F4", "group": "F", "length_ang": 1.632, "bond_order": 0.6, "charge": -0.6, "hydrogen_bonds_accepted": 0, "angle_from_the_leaving_atom": 121}, {"atoms": "Si2–O8", "group": "OH₂", "length_ang": 1.94, "bond_order": 0.37, "charge": -0.72, "hydrogen_bonds_accepted": 0, "angle_from_the_leaving_atom": 94}], "other_changing_bonds": [{"atoms": "O6–H15", "length_ang": 2.387, "bond_order": 0}]}], "net_reaction": {"about": "That bond's reaction with the neutral reagent, between separate molecules in the continuum with no explicit water, each at 1 mol/L but for water, which is pure. The path's own products may differ from these, as by taking up water. Against eight measured equilibria, ωB97M-V's net reactions are 28 kJ/mol (109%) too favourable for the four in which HF replaces a borate's OH, and 6 (47%) off on average for the rest.", "smiles": "F[Si](F)(F)[SiH3] + OCl >> Cl + F[Si](F)(F)O[SiH3]", "free_energy_at_25_C_kJ_per_mol": {"ωB97M-V": -449.0, "PBE0-D3(BJ)": -427.0, "r²SCAN-D4": -444.6, "LC-ωPBE-D3(BJ)": -442.4, "CCSD(T)": -457.4, "ωB97M-V in C-PCM": -454.7}, "energy_without_thermal_terms_by_ωB97M-V_kJ_per_mol": -456.8}, "other_saddles_or_held_points": {"about": "These are the structures' own B3LYP-D4 energies, with no thermal terms, above the reactants' complex. None is on the paths above.", "list": [{"between": ["the products' complex", "an adduct"], "is_a_saddle": true, "energy_kJ_per_mol": -47.9, "changing_bonds_ang": ["Si–Si 2.44", "Si–O 2.55", "O–Cl 1.92"]}, {"between": ["the products' complex", "an adduct"], "is_a_saddle": true, "energy_kJ_per_mol": -1.3, "changing_bonds_ang": ["Si–Si 2.43", "Si–O 1.87", "Si–O 2.79", "O–Cl 1.78", "O–H 1.38", "O–H 1.02", "O–H 1.08", "O–H 1.55"]}, {"between": ["an adduct", "an adduct"], "is_a_saddle": true, "energy_kJ_per_mol": 2.4, "changing_bonds_ang": ["Si–O 2.28"]}]}, "starts_in_the_search": 14808, "doubts": ["Some of these results are doubtful; see the notes after them."], "series": ["Si–SiH₃, with F or SiH₃ on the centre, in which what changes is the number of SiH₃ groups on the centre", "Si–SiH₃, with H or F on the centre, in which what changes is the number of F groups on the centre", "Si–SiH₃, with OH or F on the centre, in which what changes is the number of F groups on the centre", "MF₃–M′H₃, in which what changes is the elements M and M′", "SiF₃ bound to a larger piece of Si or SiGe, in which what changes is the group that leaves", "SiF₃ bound to a substituted Si, in which what changes is the group that leaves", "SiF₃ bound to a dopant, in which what changes is the group that leaves", "SiF₃–SiH₃ with each etchant"], "structures_ang": {"the separate cluster": ["F 1.771 1.424 -0.032", "Si 0.214 1.066 0.100", "F -0.516 1.972 -1.004", "F -0.239 1.682 1.509", "Si -0.243 -1.211 -0.113", "H 0.232 -1.633 -1.451", "H 0.488 -1.914 0.967", "H -1.707 -1.386 0.023"], "the reactants' complex": ["F -1.316 -0.131 -2.955", "Si -0.089 -0.152 -1.900", "F 1.124 -0.461 -2.948", "F -0.170 -1.568 -1.137", "Si 0.409 1.860 -0.862", "O -1.569 -0.546 2.006", "Cl -2.499 -1.950 2.263", "O 2.311 -0.436 -0.071", "O 0.940 -1.255 2.139", "O -2.021 0.297 -0.399", "H -0.564 2.872 -1.350", "H 0.297 1.742 0.607", "H 1.771 2.310 -1.241", "H 2.955 0.231 0.208", "H 1.845 -0.701 0.762", "H 1.277 -0.900 2.974", "H -0.034 -0.979 2.105", "H -2.792 -0.176 -0.746", "H -1.876 -0.060 0.544"], "held point 1": ["F 0.971 3.014 -0.403", "Si 1.302 1.430 -0.200", "F 0.767 1.227 1.305", "F 2.912 1.507 -0.130", "Si 0.359 0.317 -2.009", "O -2.191 -0.746 1.149", "Cl -3.397 -1.683 0.395", "O -2.065 1.512 -0.220", "O 1.910 -0.974 0.149", "O -0.090 -2.240 1.395", "H -0.405 1.271 -2.848", "H 1.477 -0.232 -2.818", "H -0.510 -0.784 -1.544", "H -1.957 2.207 0.445", "H -2.110 0.660 0.311", "H -0.923 -1.660 1.311", "H 2.701 -1.013 0.707", "H 0.049 -2.352 2.347", "H 1.200 -1.461 0.657"], "intermediate 1": ["F -2.509 1.335 -0.138", "Si -1.208 0.526 -0.901", "F -1.732 1.070 -2.368", "F 0.098 -0.306 -1.753", "Si -1.855 -1.574 -0.077", "O -0.464 2.079 2.387", "Cl -0.630 0.508 3.029", "O 2.291 -1.534 -0.736", "O -0.119 1.533 -0.121", "O 2.576 1.151 -0.159", "H -0.702 -2.254 0.579", "H -2.284 -2.461 -1.199", "H -2.972 -1.540 0.905", "H 2.036 -2.080 0.024", "H 0.854 1.362 -0.224", "H 2.632 0.170 -0.254", "H 2.892 1.339 0.738", "H 1.441 -1.232 -1.122", "H -0.347 1.909 1.391"], "saddle 1": ["F -1.444 2.350 1.463", "Si -1.469 0.733 0.893", "F -3.107 0.861 0.471", "F -1.799 0.210 2.467", "Si -0.567 1.446 -1.216", "O 0.534 0.688 1.338", "Cl 1.156 0.944 2.932", "O 1.126 -1.521 0.598", "O 2.539 -1.449 -1.649", "O -1.361 -0.970 0.361", "H 0.101 2.784 -1.175", "H -1.635 1.583 -2.260", "H 0.440 0.536 -1.848", "H 0.991 -0.425 0.978", "H 1.648 -1.519 -0.259", "H 2.079 -0.812 -2.221", "H 2.526 -2.282 -2.147", "H 0.144 -1.598 0.364", "H -1.901 -1.559 0.911"], "the products' complex": ["F -0.865 0.116 -2.651", "Si 0.478 0.173 -1.732", "F 1.756 -0.785 -2.043", "F 1.117 1.387 -2.697", "Si 0.882 2.589 0.125", "O -0.228 -1.271 -0.837", "Cl -1.141 -1.119 3.200", "O 1.092 -2.022 1.260", "O 0.468 1.065 -0.360", "O -2.466 -0.877 0.416", "H 0.087 3.602 -0.610", "H 2.327 2.832 -0.099", "H 0.582 2.676 1.573", "H 0.342 -1.616 -0.067", "H 0.423 -1.782 1.954", "H -1.141 -1.105 -0.419", "H 1.209 -2.982 1.340", "H -2.120 -0.905 1.348", "H -2.802 0.026 0.299"], "saddle 2": ["F -1.114 -0.779 -0.536", "Si 0.596 -0.762 -0.751", "F 2.300 -0.624 -0.928", "F 0.478 -1.711 -2.170", "Si 0.818 -2.645 0.720", "O 0.690 0.200 0.956", "Cl 1.748 1.548 1.143", "O -1.474 2.330 -0.839", "O 0.383 0.758 -1.619", "O -1.554 1.342 1.369", "H 0.688 -3.989 0.059", "H 2.139 -2.720 1.427", "H -0.191 -2.703 1.828", "H -2.274 2.143 -1.356", "H -1.607 1.869 0.349", "H 1.222 1.202 -1.803", "H -1.456 2.005 2.074", "H -0.663 0.813 1.296", "H -0.729 1.724 -1.220"], "intermediate 2": ["F 1.448 0.315 -0.691", "Si 0.221 -0.844 -0.483", "F 1.410 -1.919 0.139", "F -0.936 0.380 -0.778", "Si -1.478 -2.535 -0.272", "O 0.247 -1.471 -2.132", "Cl 1.258 -0.802 -3.414", "O -0.346 2.258 1.797", "O 0.042 -0.288 1.376", "O 1.119 2.994 -0.383", "H -1.982 -2.672 1.133", "H -2.701 -2.278 -1.094", "H -1.027 -3.910 -0.647", "H 0.071 2.581 2.611", "H 0.170 2.663 1.054", "H 0.776 -0.591 1.935", "H 0.580 3.371 -1.095", "H 1.235 2.049 -0.623", "H -0.104 0.699 1.565"], "saddle 3": ["F 0.578 -0.404 1.523", "Si -0.354 -0.873 0.194", "F 0.833 -0.223 -0.849", "F -1.671 -1.170 1.255", "Si -1.599 -1.786 -1.688", "O 0.159 -2.530 0.063", "Cl 1.425 -3.283 1.179", "O 0.468 2.914 0.017", "O -1.130 0.877 0.057", "O 2.328 1.684 1.581", "H -2.486 -2.940 -1.354", "H -0.749 -2.229 -2.832", "H -2.517 -0.749 -2.266", "H 1.240 2.569 0.536", "H 0.812 3.089 -0.873", "H -0.504 1.681 0.007", "H 3.166 1.463 1.147", "H 1.808 0.851 1.572", "H -1.805 1.061 0.731"], "held point 2": ["F -1.025 3.260 -1.052", "Si 0.063 2.139 -0.650", "F 0.488 2.415 0.877", "F 1.374 2.753 -1.409", "Si -0.217 0.040 -1.623", "O 1.125 -0.862 0.444", "Cl 2.692 -0.258 0.702", "O 1.332 -3.341 -0.461", "O -0.583 -0.293 2.331", "O -1.946 1.399 0.717", "H -1.071 0.438 -2.795", "H 1.040 -0.454 -2.225", "H -1.019 -0.955 -0.889", "H 1.269 -2.409 -0.096", "H 1.608 -3.884 0.292", "H 0.123 -0.537 1.649", "H -1.002 -1.132 2.575", "H -2.680 0.954 0.267", "H -1.570 0.726 1.346"], "intermediate 3": ["F -0.428 -0.530 -2.969", "Si -0.017 1.016 -2.560", "F -1.165 1.843 -3.390", "F 1.278 1.232 -3.542", "Si 0.204 1.497 -0.134", "O 0.500 1.704 1.699", "Cl -0.523 2.827 2.492", "O 0.723 -2.429 0.852", "O -1.438 -2.347 -0.891", "O 0.308 -0.717 2.965", "H 0.442 2.932 -0.438", "H 1.329 0.524 -0.055", "H -1.211 1.076 0.044", "H 0.575 -1.817 1.616", "H 1.488 -2.057 0.387", "H -1.151 -1.781 -1.626", "H -0.668 -2.359 -0.275", "H -0.606 -0.793 3.277", "H 0.361 0.179 2.548"], "saddle 4": ["F -0.596 -1.272 1.843", "Si -0.609 -1.967 0.381", "F 0.506 -3.137 0.550", "F -1.973 -2.845 0.407", "Si -0.216 -0.621 -1.611", "O -1.757 -0.147 -0.726", "Cl -2.946 0.976 -1.524", "O 1.572 1.943 1.119", "O 2.625 -0.572 0.691", "O -1.154 1.723 1.356", "H 0.203 0.797 -1.820", "H -0.848 -1.221 -2.818", "H 1.185 -1.232 -1.739", "H 1.738 2.509 0.350", "H 0.586 1.894 1.189", "H 2.246 0.331 0.813", "H 2.447 -0.792 -0.238", "H -1.413 1.081 0.660", "H -1.598 2.551 1.116"], "saddle 5": ["F -2.760 -1.670 2.106", "Si -1.475 -0.708 1.600", "F -0.479 -1.357 2.721", "F -2.253 0.666 2.011", "Si -1.543 -1.528 -0.593", "O 2.268 -1.037 -0.476", "Cl 3.141 -0.438 0.864", "O 0.021 0.480 1.262", "O -0.116 2.189 -0.634", "O 1.732 0.921 -2.070", "H -0.902 -2.870 -0.607", "H -0.849 -0.656 -1.570", "H -2.960 -1.688 -1.010", "H -0.067 1.197 0.530", "H 0.897 0.063 1.138", "H 0.201 3.064 -0.362", "H 0.601 1.810 -1.224", "H 2.552 1.402 -2.252", "H 1.990 0.159 -1.436"], "saddle 6": ["F 1.216 -1.348 -2.162", "Si 0.449 -1.290 -0.637", "F -0.044 -2.892 -0.736", "F -0.345 -1.083 0.890", "Si -1.578 -0.404 -1.705", "O 0.682 0.744 -0.791", "Cl 2.278 1.652 -0.655", "O 0.136 0.560 2.974", "O 1.914 -1.470 0.199", "O -0.563 2.194 0.918", "H -2.285 0.711 -1.009", "H -1.372 0.039 -3.114", "H -2.569 -1.525 -1.756", "H 1.079 0.634 3.189", "H 0.081 -0.160 2.308", "H 2.679 -1.505 -0.389", "H -0.353 1.728 1.769", "H -1.525 2.120 0.815", "H 0.120 1.294 -0.108"]}, "notes_on_the_results": {"doubts": ["By r²SCAN-D4, saddle 6 is lower than saddle 1, so its own lowest path would cross that one."]}, "run_times": ["search by a learned potential (OrbMol-v2) plus a model of solvation, 3 runs (11 to 19 atoms): 90 to 1,394 s each on 16 vCPUs (AMD EPYC, Intel Xeon).", "convergence of saddles, with the descents to their ends, by B3LYP-D4 in C-PCM water, in PySCF, 13 runs (19 atoms): 73 to 1,216 s each on 8 vCPUs (AMD EPYC, Intel Xeon).", "relaxation of the lowest candidates by B3LYP-D4 in C-PCM water, in PySCF, 5 runs (19 atoms): 113 to 459 s each on 8 vCPUs (AMD EPYC, Intel Xeon).", "search by a learned potential (OrbMol-v2) plus a model of solvation, 2 runs (19 atoms): 261 to 327 s each on 32 vCPUs (Intel Xeon).", "vibrations by B3LYP-D4 in C-PCM water, in PySCF, 13 runs (19 atoms): 401 to 730 s each on 16 vCPUs (AMD EPYC, Intel Xeon).", "def2-TZVPD single points in PySCF, in four functionals in SMD water, and in ωB97M-V also in C-PCM and a vacuum, 21 runs (2 to 19 atoms): 9 to 987 s each on 4 vCPUs (AMD EPYC, Intel Xeon).", "search by a learned potential (OrbMol-v2) plus a model of solvation, 4 runs (2 to 9 atoms): 9 to 175 s each on 4 vCPUs (AMD EPYC).", "relaxation of the lowest candidates by B3LYP-D4 in C-PCM water, in PySCF, 5 runs (2 to 11 atoms): 16 to 142 s each on 4 vCPUs (AMD EPYC, Intel Xeon).", "vibrations by B3LYP-D4 in C-PCM water, in PySCF, 5 runs (2 to 11 atoms): 7 to 135 s each on 4 vCPUs (AMD EPYC, Intel Xeon)."]}